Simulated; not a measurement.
{"formula": "Zr5Sb", "space_group": "C2/m", "property": "orbital make-up of the electronic states", "method": {"name": "r²SCAN, with Löwdin's projections of the states", "program": "our DFT code", "known_error": "In our tests on 61 crystals, our DFT code and VASP agreed within 0.05 eV on a centre and 1 point on a share nine times in ten, but another choice of orbitals often changes a share by 10 to 60% of itself, and typically moves a centre by 0.1 eV, or by 0.3 for an early metal's d and 0.7 for a metal's p."}, "notes": ["Our DFT code projects the states on free atoms' orbitals, made orthogonal by Löwdin's method, and our own script averages over energy, so counts and shares are approximate.", "A shell's centre is the mean energy of the middle 80% of its filled states, over all its element's atoms, and its marks are the means around their 10% and 90% points. Its count includes its share of the bonds, so a formally empty shell has one too.", "Energies are from the Fermi level, and states are counted down to −17 eV. A shell may have gaps between its marks, so its centre is a mean and needn't be a level. Weight in a distant band can pull a mark far out, and the centre too.", "Densities of states are of both spins, and are converged to about 5%, except beside narrow peaks and in dips. Those at the Fermi level are averaged over about 0.1 eV, so beside a steep edge they take in its tail.", "The rest of the states lies in shells that aren't named, such as most elements' outer s, or in no orbital, as between the atoms. Most metals' empty p shells aren't projected on, so their neighbours' counts and shares take in part of that weight.", "These states are calculated without spin–orbit coupling, which would split Sb 5p."], "structure": {"cell": {"a": 10.484, "b": 4.117, "c": 6.641, "beta": 107.69}, "sites": [["Zr", "2a", 0, 0, 0], ["Zr", "4i", 0.3313, 0, 0.6642], ["Zr", "4i", 0.3344, 0, 0.1642], ["Sb", "2c", 0, 0, 0.5]], "relaxed_in": "r²SCAN", "starting_structure": "a calculated one from the Alexandria database"}, "values": {"filled_shells": {"Zr 4d": {"electrons_per_atom": 3.1, "centre_eV": -1.42, "lower_mark_eV": -3.5, "upper_mark_eV": -0.3}, "Sb 5s": {"electrons_per_atom": 1.5, "centre_eV": -10.33, "lower_mark_eV": -10.7, "upper_mark_eV": -8.4}, "Sb 5p": {"electrons_per_atom": 3.7, "centre_eV": -3.8, "lower_mark_eV": -5.0, "upper_mark_eV": -1.5}}, "states_at_the_fermi_level_per_eV_per_atom": 0.97, "mean_states_per_eV_per_atom_in_ranges_from_the_fermi_level": {"−1.5 to 0 eV": 1.17, "−0.3 to 0 eV": 1.03, "0 to 0.3 eV": 0.99, "0 to 1.5 eV": 0.96}, "shares_at_the_fermi_level_percent": {"Zr 4d": 86, "Sb 5p": 3, "the rest": 11}, "states_at_the_fermi_level_per_eV_per_atom_of_its_element": {"Zr 4d": 1.0, "Sb 5s": 0.023, "Sb 5p": 0.17}}, "ground_state": {"method": "r²SCAN", "program": "our DFT code", "energy_above_hull_meV_per_atom": 92, "magnetic_order": "none"}, "notes_on_the_results": {"notes": ["Within 1.5 eV of the Fermi level the density of states, per eV and atom and averaged over about 0.1 eV, is highest (1.28) at +0.70 eV. Within 1.5 eV of the Fermi level it is lowest (0.73) at +1.20 eV."]}, "run_times": {"this_property": ["Our DFT code, r²SCAN single point with density of states (6 atoms, 486 k-points, 3,179-point k-mesh for the density of states): 20 s on 16 vCPUs (AMD EPYC)."]}}